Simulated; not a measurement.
{"formula": "Na4(AsO4)(OH)", "space_group": "Pnma", "property": "Bader charges", "method": {"name": "r²SCAN, with Bader's analysis of the density", "program": "our DFT code", "known_error": "In our tests on over 100 crystals, our DFT code's and VASP's mean charges of an element differed by 0.01 e in the median, and by about 0.3 e at most, in perchlorates, where our DFT code's match a calculation with all the electrons."}, "notes": ["A Bader charge is not an oxidation state: in a salt it's usually smaller, and in an alloy it also counts how the atoms share the space.", "Our own script averages the atoms' charges, and gives any maximum of the density on a bond between two like atoms of a non-metal or metalloid to those atoms.", "The remaining notes are on the crystal's structure and ground state.", "The gap in r²SCAN is typically 20 to 30% too narrow, by our tests."], "structure": {"cell": {"a": 8.899, "b": 7.38, "c": 8.23}, "sites": [["Na", "4a", 0, 0, 0], ["Na", "4c", 0.1285, 0.25, 0.2609], ["Na", "8d", 0.1281, 0.5147, 0.6526], ["H", "4c", 0.3353, 0.25, 0.4518], ["As", "4c", 0.3618, 0.25, 0.8516], ["O", "4c", 0.0155, 0.25, 0.5233], ["O", "4c", 0.2073, 0.25, 0.9715], ["O", "4c", 0.3838, 0.25, 0.3472], ["O", "8d", 0.1297, 0.5622, 0.2349]], "relaxed_in": "r²SCAN", "starting_structure": "a calculated one from the Materials Project"}, "values": {"mean_charges_e": {"Na": 0.88, "H": 0.51, "As": 2.75, "O": -1.36}, "mean_basin_volumes_Å3": {"Na": 8.4, "H": 3.4, "As": 8.0, "O": 18.1}}, "ground_state": {"method": "r²SCAN", "program": "our DFT code", "energy_above_hull_meV_per_atom": 0, "magnetic_order": "none"}, "run_times": {"this_property": ["Our DFT code, r²SCAN single point with Bader charges (44 atoms, 72 k-points): 22 s on 16 vCPUs (AMD EPYC)."]}}